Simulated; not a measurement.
{"formula": "KHg2RuCl8", "space_group": "P-1", "property": "Bader charges", "method": {"name": "r²SCAN+rVV10, with Bader's analysis of the density", "program": "our DFT code", "known_error": "In our tests on over 100 crystals, our DFT code's and VASP's mean charges of an element differed by 0.01 e in the median, and by about 0.3 e at most, in perchlorates, where our DFT code's match a calculation with all the electrons."}, "notes": ["Sites are numbered by element in the order of the structure's list, and are given only where an element's atoms differ by 0.05 e or more.", "A Bader charge is not an oxidation state: in a salt it's usually smaller, and in an alloy it also counts how the atoms share the space.", "Our own script averages the atoms' charges, and gives any maximum of the density on a bond between two like atoms of a non-metal or metalloid to those atoms.", "The values leave out spin–orbit coupling.", "The remaining notes are on the crystal's structure and ground state.", "Without a U, the gap in r²SCAN+rVV10 of a compound with moments on an open d shell can be several times too narrow.", "The magnetic orders were compared without spin–orbit coupling, which is strong on Ru, and can change which is lowest.", "r²SCAN+rVV10 can choose the wrong magnetic order, or give one to a crystal that really has none."], "caution": "The crystal's structure or ground state is in some doubt; see the notes after the results.", "structure": {"cell": {"a": 6.616, "b": 6.319, "c": 7.775, "alpha": 95.71, "beta": 91.88, "gamma": 91.17}, "sites": [["K", "1a", 0, 0, 0], ["Hg", "2i", 0.4846, 0.4807, 0.2419], ["Ru", "1g", 0, 0.5, 0.5], ["Cl", "2i", 0.1911, 0.7448, 0.6883], ["Cl", "2i", 0.1187, 0.6673, 0.2666], ["Cl", "2i", 0.2868, 0.2801, 0.4764], ["Cl", "2i", 0.4009, 0.234, 0.9485]], "relaxed_in": "r²SCAN+rVV10", "starting_structure": "a calculated one from the Alexandria database"}, "values": {"mean_charges_e": {"K": 0.88, "Hg": 0.91, "Ru": 1.25, "Cl": -0.49}, "charges_of_unlike_sites_e": {"Cl1": -0.48, "Cl2": -0.49, "Cl3": -0.45, "Cl4": -0.55}, "mean_basin_volumes_Å3": {"K": 22.1, "Hg": 20.7, "Ru": 13.1, "Cl": 30.0}}, "ground_state": {"method": "r²SCAN+rVV10", "program": "our DFT code", "energy_above_hull_meV_per_atom": 18, "magnetic_order": "antiferromagnetic", "kind_of_order_is_decided_in_this_method": false}, "notes_on_the_results": {"notes": ["The remaining notes are on the crystal's structure and ground state.", "The crystal's relaxation moved far from the starting structure.", "The magnetic order is undecided, since the lowest states are too close to rank with confidence.", "The gap depends on the order: in r²SCAN+rVV10 and on the same k-points, another state, with a net moment of 1.0 μB per formula unit, has a gap that is 0.15 eV narrower."]}, "run_times": {"this_property": ["Our DFT code, r²SCAN+rVV10 single point with Bader charges (24 atoms, 63 k-points, spin-polarised): 1.7 min on 16 vCPUs (AMD EPYC)."]}}